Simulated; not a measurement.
{"formula": "CdGa2Te2Se2", "space_group": "C2", "property": "spin–orbit splittings at the band edges", "method": {"name": "r²SCAN with spin–orbit coupling", "program": "dft", "known_error": "In our tests on 11 semiconductors with no atom heavier than tellurium, r²SCAN's split-off energies were typically 5% under the measured ones (in Carrier and Wei, arXiv:cond-mat/0403409), while its gaps are usually too narrow, and its spin splittings have had only one test against measurement (Sakano et al., arXiv:1205.3005)."}, "notes": ["The bands, and so the gap, were made self-consistent with spin–orbit coupling, with no atom moved.", "The remaining notes are on the crystal's structure and ground state.", "The gap in r²SCAN+rVV10 is typically 20 to 30% too narrow, by our tests.", "With spin–orbit coupling a gap in r²SCAN+rVV10 is usually too narrow, so it needn't be nearer the real one than the gap without."], "caution": "Some of these results are doubtful; see the notes after them.", "values": {"r²SCAN_gap_without_the_coupling_eV": 1.59, "r²SCAN_gap_with_the_coupling_eV": 1.44, "valence_top_at": "Γ", "conduction_bottom_at": "Γ", "valence_spin_splitting_meV": 0, "valence_spin_splitting_coefficient_α_eV_Å": 0.09, "conduction_spin_splitting_meV": 0, "conduction_spin_splitting_coefficient_α_eV_Å": 0.22}, "structure": {"cell": {"a": 8.337, "b": 11.155, "c": 5.944, "beta": 133.25}, "sites": [["Cd", "2a", 0, 0, 0], ["Ga", "2a", 0, 0.5013, 0], ["Ga", "2b", 0, 0.2643, 0.5], ["Te", "4c", 0.217, 0.6464, 0.4739], ["Se", "4c", 0.228, 0.3689, 0.9931]], "relaxed_in": "r²SCAN+rVV10", "starting_structure": "a calculated one, made by putting other elements into a structure from the Materials Project or the Crystallography Open Database and relaxing it with the learned potential PET-OMat"}, "ground_state": {"method": "r²SCAN+rVV10", "program": "dft", "energy_above_hull_meV_per_atom": 12, "magnetic_order": "none"}, "notes_on_the_results": {"notes": ["Without the coupling, the valence edge at Γ has three levels within 337 meV. With it, the second pair of levels there lies 227 meV lower than the first, and the third 796 meV lower. The closest fit to one threefold level has a split-off energy of 641 meV. That doesn't count as a value, since levels so far apart may be unrelated, and fit by chance.", "Without the coupling, the conduction edge isn't a threefold level that lies clear of the other bands, so it gets no split-off energy.", "Spins at the valence edge: the band's two branches lie within 1 meV of each other. Near Γ they part by 2αk, with a linear coefficient α of 0.09 eV Å along [1 0 2] and next to nothing across it. The spins mix Rashba's pattern with a radial one. Their component along any one axis makes up at most 82% of their squared length, with each direction of k weighted by its splitting squared. Rashba's pattern makes up 26% of the spins' squared length, with the same weights.", "Spins at the conduction edge: the band's two branches lie within 1 meV of each other. Near Γ they part by 2αk, with a linear coefficient α of 0.22 eV Å along [1 0 2], 0.06 along [1 0 0], and next to nothing at right angles to both. The spins keep mostly to one axis, along [1 0 0]. Their component along it makes up 91% of their squared length, with each direction of k weighted by its splitting squared. Rashba's pattern makes up 75% of the spins' squared length, with the same weights."]}, "run_times": {"this_property": ["r²SCAN single point, 2 runs (7 atoms): 6 s (48 k-points) and 45 s (200 k-points) on 4 vCPUs.", "r²SCAN single point with band energies, 2 runs (7 atoms, 48 k-points): 11 s (bands at 25 k-points) and 24 s (bands at 109 k-points) on 4 vCPUs (Intel Xeon).", "r²SCAN+SOC single point with band energies (7 atoms, 48 k-points, with a search for the band edges over many further k-points): 46 s on 16 vCPUs (Intel Xeon).", "Together these used 18 vCPU-minutes."]}}